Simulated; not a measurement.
{"formula": "AgNbWO6", "space_group": "P-31c", "property": "band gap", "method": {"name": "HSE06, without phonons or spin–orbit coupling, but for the values that name the coupling", "program": "dft", "known_error": "In our tests on 25 oxides of early transition metals to which it gave 2 to 4 eV, HSE06 missed the measured gap, mostly an edge of absorption, by 0.4 eV on average, and was usually too wide."}, "notes": ["HSE06's band edges were sought on its k-mesh, at points where the ground state's bands lie at or near their edges, and where its own levels pointed to a narrower gap. So a place that symmetry doesn't fix is usually taken from those bands, and is only rough.", "The change that spin–orbit coupling makes to the gap is from HSE06 made self-consistent with it.", "Coordinates of k are in the reciprocal axes of the conventional cell."], "structure": {"cell": {"a": 5.236, "c": 9.983}, "sites": [["Ag", "2b", 0, 0, 0], ["Nb", "2c", "1/3", "2/3", 0.25], ["W", "2d", "2/3", "1/3", 0.25], ["O", "12i", 0.0094, 0.3857, 0.6424]], "relaxed_in": "r²SCAN", "starting_structure": "a calculated one from the Alexandria database"}, "values": {"band_gap_eV": 2.88, "gap_type": "indirect", "valence_top_at": "M", "conduction_bottom_at": "near k = (0.65, −0.32, 0.49)", "least_direct_gap_eV": 3.02, "least_direct_gap_at": "M", "band_gap_with_spin_orbit_eV": 2.76, "least_direct_gap_with_spin_orbit_eV": 2.96}, "ground_state": {"method": "r²SCAN", "program": "dft", "energy_above_hull_meV_per_atom": 64, "band_gap_eV": 1.85, "band_gap_with_spin_orbit_eV": 1.73, "magnetic_order": "none"}, "run_times": {"this_property": ["HSE06 single point with band energies, 2 runs (18 atoms): 25 s (32 k-points, bands at 2 k-points) and 28 s (48 k-points, bands at 4 k-points) on 16 vCPUs (AMD EPYC).", "HSE06+SOC single point with band energies (18 atoms, 32 k-points, bands at 2 k-points): 97 s on 32 vCPUs (AMD EPYC).", "Together these used 66 vCPU-minutes."]}}